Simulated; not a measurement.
{"formula": "WAl5", "space_group": "R-3c", "property": "relaxed structure and formation energy", "method": {"name": "r²SCAN", "program": "our DFT code", "known_error": "On alloys and other crystals with few anions or none in our tests, it missed measured formation enthalpies by 0.05 eV per atom and volumes by 1.5% on average. Its competing phases and elements may have used any of our builds. Put on one zero, their energies agreed within 0.13 meV per atom in nine of ten, but about one magnetic run in fifty ended in another state."}, "notes": ["A learned potential took the relaxation's first steps, and DFT finished it. No distortion of lower symmetry was looked for, except any that an order of spins or orbitals brings, so the crystal may be unstable against one.", "The values with spin–orbit coupling rest on a further run, with no atom moved. All the others leave it out. In our tests on six compounds, our DFT code and VASP differed by 0.01 eV per atom on average in the coupling's effect on the formation energy.", "The hull is built from a list of measured and predicted phases of these elements, in the same method. Most of those were relaxed by a learned potential and then loosely by DFT, which in a few left the potential's cell as it was.", "In our tests the cohesive energies of 22 transition metals missed by 0.4 eV per atom on average, and a compound carries its elements' errors in proportion.", "The states at the Fermi level are averaged over about 0.1 eV.", "A label such as Al1 counts that element's sites, in the structure's order.", "The formation energy is relative to bcc W and fcc Al."], "structure": {"cell": {"a": 4.895, "c": 26.243}, "sites": [["W", "6b", 0, 0, 0], ["Al", "12c", 0, 0, 0.1688], ["Al", "18e", 0.3427, 0, 0.25]], "relaxed_in": "r²SCAN", "before_relaxation": {"source": "a calculated one from the Alexandria database", "space_group": "R-3c", "cell": {"a": 4.941, "c": 26.336}, "sites": [["W", "6b", 0, 0, 0], ["Al", "12c", 0, 0, 0.169], ["Al", "18e", 0.3446, 0, 0.25]]}}, "values": {"formation_energy_eV_per_atom": -0.167, "energy_above_hull_meV_per_atom": 13, "cohesive_energy_eV_per_atom": 4.49, "band_gap_eV": 0.0, "states_at_fermi_level_per_eV_per_atom": 0.24, "unenhanced_sommerfeld_coefficient_mJ_per_K2_per_mol_of_atoms": 0.56, "density_g_per_cm3": 5.83, "volume_Å3_per_atom": 15.12, "magnetic_order": "none", "formation_energy_with_spin_orbit_eV_per_atom": -0.155, "band_gap_with_spin_orbit_eV": 0.0, "states_at_fermi_level_with_spin_orbit_per_eV_per_atom": 0.23, "dimensions_of_bonding": 3, "is_polar": false, "nearest_neighbours_Å": {"Al–Al": 2.71, "W–Al": 2.72}, "neighbours": {"W": "12 Al (6 at 2.72 and 6 at 2.83 Å) [cuboctahedron]", "Al1": "9 Al (3 at 2.71, 3 at 2.76 and 3 at 2.83 Å) and 3 W at 2.83 Å [cuboctahedron]", "Al2": "10 Al at 2.71 to 2.91 Å and 2 W at 2.72 Å [anticuboctahedron]"}, "lowest_mixture_of_other_formulas": [{"formula": "W4Al17", "space_group": "C2/c", "share_of_atoms": 0.875, "formation_energy_eV_per_atom": -0.177, "structure_is_by_analogy": true}, {"formula": "Al", "share_of_atoms": 0.125}], "energy_above_that_mixture_meV_per_atom": -12}, "measured": ["Measured on WAl5 (δ, hexagonal MoAl5-type): density 5.71 g/cm³ (X-ray).", "Measured on WAl5 (P63): density 5.742 g/cm³ (X-ray)."], "notes_on_the_results": {"notes": ["The crystal lies 13 meV per atom above another structure of this formula, one from the Materials Project in space group P6_322. That structure has a formation energy of −0.180 eV per atom and 15.1 Å³ per atom, and is listed with 12 atoms in its primitive cell. On its own mesh of k-points, that structure's gap is zero in r²SCAN. The Materials Project or the COD lists a sample in that space group.", "The relaxed crystal is itself among the listed phases, one built by analogy with a form of MoAl₅.", "No lower state came from starting with parallel or opposed spins."]}, "run_times": {"relaxation_and_ground_state": ["The learned potential PET-MAD, first guess at the structure, which DFT may not use (12 atoms): 12 s on 4 vCPUs (Intel Xeon).", "Our DFT code, r²SCAN single point, 6 runs (12 atoms): from 8 s (196 k-points, light settings) to 16 s (196 k-points, spin-polarised, light settings) on 4 vCPUs (Intel Xeon), summing to 72 s.", "Our DFT code, r²SCAN single point, 4 runs (spin-polarised, light settings): from 8 s (12 atoms, 196 k-points) to 19 s (24 atoms, 128 k-points) on 16 vCPUs, summing to 47 s.", "Our DFT code, r²SCAN relaxation, 2 runs (12 atoms): 9 s (256 k-points, 5 steps) and 13 s (500 k-points, 4 steps) on 16 vCPUs (Intel Xeon).", "Our DFT code, r²SCAN single point with band energies (12 atoms, 256 k-points, bands at 150 k-points): 7 s on 16 vCPUs (Intel Xeon).", "Our DFT code, r²SCAN single point with density of states (12 atoms, 108 k-points, 864-point k-mesh for the density of states): 7 s on 16 vCPUs (Intel Xeon).", "Our DFT code, r²SCAN+SOC single point with density of states (12 atoms, 108 k-points, 864-point k-mesh for the density of states): 13 s on 16 vCPUs (Intel Xeon).", "Together these used 31 vCPU-minutes."]}}